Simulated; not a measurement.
{"formula": "TiPt2Cu", "space_group": "I4/mmm", "property": "plasma frequency and Fermi velocity", "method": {"name": "r²SCAN", "program": "The DFT code and BoltzTraP2 26.3.1", "known_error": "In our tests on 28 metals, its plasma frequencies missed the measured ones by 13% in the median and were mostly too high, most of all in the magnets Fe and FeSn, at 1.7 and 2.6 times the measured."}, "notes": ["BoltzTraP2 interpolated the bands from 301 irreducible k-points. The sums over the Fermi surface are at 300 K, without spin–orbit coupling. The plasma frequency is Drude's, unscreened. All electrons are taken to have one mean free path λ, which isn't calculated. Correlations that make electrons heavier are left out."], "caution": "The crystal's structure or ground state is in some doubt; see the notes after the results.", "structure": {"cell": {"a": 3.921, "c": 7.404}, "sites": [["Ti", "2a", 0, 0, 0], ["Pt", "4d", 0, 0.5, 0.25], ["Cu", "2b", 0, 0, 0.5]], "relaxed_in": "r²SCAN", "starting_structure": "a calculated one from the Alexandria database"}, "values": {"plasma_frequency_eV": 4.84, "rms_fermi_velocity_1e5_m_per_s": 5.45, "resistivity_times_mean_free_path_1e-16_ohm_m2": 12.2, "lowest_plasma_frequency_eV": 3.98, "highest_plasma_frequency_eV": 6.21, "resistivity_times_mean_free_path_along_best_axis_1e-16_ohm_m2": 7.31, "resistivity_times_mean_free_path_along_worst_axis_1e-16_ohm_m2": 18.2}, "ground_state": {"method": "r²SCAN", "program": "dft", "energy_above_hull_meV_per_atom": 0, "magnetic_order": "none"}, "notes_on_the_results": {"notes": ["The plasma frequency is 3.98 eV in the ab plane and 6.21 along c, with a root mean square of 4.84. On their own k-mesh, these sums have 0.43 states per eV and atom at the Fermi level.", "The resistivity times λ is 18.2 × 10⁻¹⁶ Ω m² in the ab plane and 7.31 along c, with a harmonic mean of 12.2.", "The remaining notes are on the crystal's structure and ground state.", "Learned potentials relaxed some other structures of this formula and put them higher, and DFT didn't calculate them, so one may still be lower."]}, "run_times": {"this_property": ["r²SCAN single point with band energies, 3 runs (4 atoms, 800 k-points): from 9 s (bands at 320 k-points) to 11 s (bands at 301 k-points) on 4 vCPUs (AMD EPYC), summing to 31 s.", "BoltzTraP2, band interpolation and Boltzmann transport, 2 runs (4 atoms, 3 bands): 9 s (163 irreducible k-points) and 10 s (301 irreducible k-points) on 4 vCPUs (AMD EPYC).", "Together these used 3.3 vCPU-minutes."]}}